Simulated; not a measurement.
{"material": "amorphous Nb₇₆Ti₂₄ oxide", "family": "optical oxide films and glasses", "design": {"base": "Nb", "second": "Ti", "second_percent": 24, "third": null, "third_percent": 0, "fourth": null, "fourth_percent": 0}, "nominal_atomic_percent": {"Nb": 22.49, "O": 70.41, "Ti": 7.1}, "method": "One cell of this glass, which learned potentials quenched from the melt and DFT then relaxed. One cell's values scatter about the glass's. Springs kept the hot anions from pairing. So fast a quench leaves more disorder than a real glass has, and the composition may really crystallise or unmix. VASP then calculated the cells in r²SCAN+rVV10 at one k-point, without spin. A cell counts as relaxed if no force is over 0.15 eV/Å. A learned potential proposes how the ions follow a strain or a field, and directions in which it slides are pinned. That can leave one cell's modulus a fifth too high. The moduli are Voigt's averages, an upper bound. Neighbours are counted within 1.32 times the cation's usual distance to its three nearest anions, and their means are over the cations. The mean bond length averages each kind of bond's median. The formation energy is from the elements' crystals and molecules, whose runs had their own cutoff and k-meshes, with no correction. The electrons' responses are plain r²SCAN's. The spectrum is of independent electrons on a finer mesh, with the empty bands raised by HSE06's shift. Tauc's line is fitted where α is 30,000 to 200,000 per cm, and no gap is given where it ends well below the cells' lowest transitions. The index is at 633 nm, from ε∞ in a finite field, with that spectrum's dispersion.", "check_against_measurements": {"summary": "Against measurements on dense films and bulk glasses of oxides and oxynitrides, this method's mean error, and its root-mean-square error in a change, were: density 1% low and 5% (45 cases); Young's modulus 18% low and 21% (29 cases); index 1% high and 3% (34 cases); dielectric constant κ 3% low and 37% (76 cases); Tauc gap 13% low and 23% (31 cases, and 1 with no value). Over amorphous materials of all sorts, they were 1% high and 2% for 50 bond lengths, and 1% high and 13% for 53 coordination numbers. No formation energy or thermal conductivity was compared.", "properties": {"density": {"bar": "met", "least_change_taken_as_resolved": "12%"}, "Young's modulus": {"bar": "missed, with an error in a change of 21% (23% among films), against a bar of 11% and 64% for predicting no change", "least_change_taken_as_resolved": "26%"}, "refractive index": {"bar": "missed, with an error in a change of 4.1% among films, against a bar of 3.5% and 19% for predicting no change", "least_change_taken_as_resolved": "7%"}, "dielectric constant κ": {"bar": "missed, with an error in a change of 37% (45% among films), against a bar of 15% and 90% for predicting no change", "least_change_taken_as_resolved": "57%"}, "Tauc gap": {"bar": "missed, with an error in a change of 23%, against a bar of 9% and 39% for predicting no change", "least_change_taken_as_resolved": "26%"}, "mean bond length": {"bar": "missed, with an error in a change of 2.7% among films, against a bar of 2% and 22% for predicting no change", "least_change_taken_as_resolved": "4%"}, "mean coordination number": {"bar": "missed, with an error in a change of 13% (15% among films), against a bar of 10% and 69% for predicting no change", "least_change_taken_as_resolved": "17%"}}}, "atoms_in_the_cell": {"Nb": 22, "O": 69, "Ti": 7}, "density_g_per_cm3": 4.207, "youngs_modulus_gpa": 75.548, "mean_coordination": 5.655, "mean_bond_length_angstrom": 1.959, "formation_energy_ev_per_atom": -2.922, "static_dielectric_constant": 25.393, "refractive_index": 2.214, "tauc_gap_ev": 4.105, "bulk_modulus_gpa": 56.675, "shear_modulus_gpa": 29.561, "electronic_dielectric_constant": 4.633, "hse06_gap_between_levels_at_gamma_ev": 4.162, "failures": [], "structure_from_the_learned_potential": {"cubic_cell_side_angstrom": 11.109, "positions_angstrom": {"Nb": [[4.483, 4.067, 0.847], [8.793, 6.338, 6.954], [9.265, 3.473, 4.925], [9.845, 10.055, 9.17], [10.985, 1.894, 10.375], [0.956, 10.86, 1.223], [3.652, 10.911, 5.508], [8.99, 9.127, 4.336], [8.172, 2.509, 9.134], [4.313, 6.324, 5.816], [6.922, 0.447, 0.862], [0.724, 4.574, 1.625], [6.82, 10.938, 7.092], [3.187, 3.07, 3.826], [0.862, 9.538, 6.135], [1.087, 2.469, 6.892], [4.213, 8.834, 8.649], [0.726, 5.759, 6.747], [3.44, 6.56, 2.617], [6.097, 5.655, 8.766], [5.674, 8.963, 3.094], [6.879, 3.033, 3.243]], "O": [[3.227, 7.082, 0.494], [7.262, 4.183, 8.865], [3.352, 1.143, 4.308], [10.915, 3.428, 0.507], [9.898, 3.211, 9.34], [7.967, 2.21, 4.867], [3.798, 2.488, 1.921], [5.24, 0.658, 0.224], [5.763, 9.784, 8.306], [10.653, 5.491, 2.702], [3.871, 2.987, 10.54], [8.958, 10.67, 3.258], [9.48, 0.856, 9.517], [4.439, 7.858, 6.766], [1.563, 3.381, 3.034], [10.388, 6.281, 7.943], [7.848, 1.603, 2.198], [8.419, 10.085, 8.045], [0.644, 6.165, 0.605], [2.811, 4.882, 1.477], [1.736, 0.59, 6.723], [8.976, 7.65, 5.75], [9.468, 8.507, 10.031], [2.461, 9.142, 9.659], [10.327, 8.274, 3.451], [4.86, 9.832, 4.61], [2.996, 9.852, 7.4], [3.245, 0.545, 9.585], [7.332, 8.341, 3.749], [5.11, 5.912, 1.607], [0.253, 9.846, 8.022], [8.416, 4.644, 6.316], [6.155, 10.602, 2.391], [2.863, 10.714, 1.12], [4.694, 8.943, 10.67], [7.425, 1.94, 10.677], [7.546, 1.521, 7.662], [4.758, 7.16, 4.119], [5.302, 3.015, 4.132], [8.02, 4.429, 3.66], [10.358, 10.072, 5.497], [7.811, 10.125, 0.122], [6.981, 6.886, 10.344], [5.08, 0.531, 6.572], [9.253, 7.453, 1.249], [5.349, 5.25, 7.025], [2.176, 9.765, 4.849], [5.206, 5.105, 10.383], [0.967, 8.962, 1.126], [1.141, 4.197, 7.759], [10.17, 2.684, 3.434], [0.425, 0.232, 2.929], [6.434, 8.115, 1.294], [7.31, 6.898, 7.898], [10.506, 2.466, 6.195], [0.826, 7.731, 6.319], [7.496, 10.272, 5.602], [2.608, 5.893, 6.296], [3.624, 4.991, 4.015], [2.321, 3.052, 5.63], [6.178, 3.529, 1.543], [4.64, 7.039, 9.105], [1.71, 6.971, 2.918], [3.971, 8.512, 2.246], [0.47, 10.86, 10.264], [10.837, 5.104, 5.425], [1.014, 1.723, 8.798], [1.558, 1.606, 0.395], [10.224, 0.845, 0.901]], "Ti": [[10.976, 7.227, 1.939], [3.477, 1.359, 0.181], [1.903, 10.95, 8.722], [8.028, 8.129, 0.194], [9.824, 1.048, 2.687], [2.965, 8.85, 0.365], [5.276, 7.097, 0.125]]}}, "structure_relaxed_by_dft": {"cubic_cell_side_angstrom": 11.119, "positions_angstrom": {"Nb": [[4.485, 4.097, 0.819], [8.904, 6.283, 6.915], [9.201, 3.403, 5.005], [9.856, 10.072, 9.194], [10.983, 1.898, 10.388], [0.942, 10.868, 1.216], [3.676, 10.909, 5.5], [9.002, 9.126, 4.332], [8.165, 2.523, 9.135], [4.314, 6.365, 5.811], [6.936, 0.435, 0.86], [0.713, 4.558, 1.644], [6.858, 10.942, 7.088], [3.191, 3.078, 3.842], [0.867, 9.578, 6.16], [1.105, 2.48, 6.916], [4.229, 8.865, 8.643], [0.756, 5.811, 6.849], [3.422, 6.564, 2.61], [6.135, 5.71, 8.758], [5.694, 8.938, 3.06], [6.886, 3.052, 3.205]], "O": [[3.221, 7.078, 0.459], [7.179, 4.157, 8.916], [3.366, 1.157, 4.319], [10.904, 3.414, 0.523], [9.891, 3.228, 9.35], [7.927, 2.142, 4.858], [3.807, 2.482, 1.896], [5.243, 0.65, 0.25], [5.785, 9.798, 8.315], [10.67, 5.49, 2.737], [3.897, 2.979, 10.536], [8.95, 10.665, 3.238], [9.491, 0.87, 9.523], [4.403, 7.897, 6.778], [1.569, 3.35, 3.017], [10.416, 6.344, 8.031], [7.838, 1.617, 2.19], [8.432, 10.104, 8.067], [0.627, 6.149, 0.617], [2.798, 4.877, 1.463], [1.751, 0.606, 6.728], [9.003, 7.628, 5.728], [9.481, 8.503, 10.033], [2.462, 9.154, 9.647], [10.353, 8.284, 3.436], [4.868, 9.844, 4.56], [3.023, 9.899, 7.402], [3.263, 0.556, 9.601], [7.356, 8.328, 3.719], [5.097, 5.922, 1.612], [0.245, 9.924, 8.031], [8.406, 4.537, 6.405], [6.195, 10.587, 2.384], [2.858, 10.716, 1.102], [4.684, 8.95, 10.661], [7.439, 1.912, 10.677], [7.576, 1.523, 7.648], [4.765, 7.182, 4.109], [5.299, 3.021, 4.089], [8.034, 4.418, 3.718], [10.362, 10.064, 5.5], [7.839, 10.119, 0.11], [6.984, 6.918, 10.311], [5.114, 0.496, 6.558], [9.228, 7.433, 1.249], [5.376, 5.324, 7.015], [2.187, 9.777, 4.866], [5.194, 5.156, 10.411], [0.96, 8.969, 1.102], [1.158, 4.2, 7.793], [10.155, 2.684, 3.47], [0.419, 0.23, 2.93], [6.425, 8.117, 1.263], [7.425, 6.848, 7.881], [10.529, 2.459, 6.222], [0.874, 7.773, 6.412], [7.524, 10.241, 5.605], [2.615, 5.884, 6.276], [3.613, 5.008, 4.001], [2.324, 3.073, 5.628], [6.187, 3.558, 1.517], [4.653, 7.047, 9.101], [1.697, 6.974, 2.907], [3.967, 8.503, 2.208], [0.464, 10.884, 10.289], [10.749, 5.238, 5.58], [1.017, 1.736, 8.817], [1.564, 1.604, 0.404], [10.226, 0.851, 0.911]], "Ti": [[10.943, 7.207, 1.943], [3.486, 1.379, 0.245], [1.93, 10.981, 8.74], [8.034, 8.137, 0.166], [9.833, 1.056, 2.712], [2.95, 8.858, 0.355], [5.244, 7.097, 0.102]]}}, "run_times": ["melt and quench on the learned potential PET-MAD-S 1.6 (with VASP's single points, to correct its pressure), 6 runs (98 atoms): 7,742 to 8,270 s each on 4 vCPUs (Intel Xeon).", "r²SCAN+rVV10 relaxation in VASP, 6 runs (98 atoms): 530 to 6,236 s each on 16 vCPUs (AMD EPYC, Intel Xeon).", "r²SCAN response to a field in VASP, 4 runs (98 atoms): 1,900 to 4,990 s each on 16 vCPUs (AMD EPYC, Intel Xeon).", "r²SCAN response to a field in VASP (again, by damped steps, as the Born charges had missed their sum rule), 3 runs (98 atoms): 5,955 to 6,965 s each on 16 vCPUs (AMD EPYC).", "r²SCAN+rVV10 force constants in VASP, 4 runs (98 atoms): 701 to 1,407 s each on 16 vCPUs (AMD EPYC).", "r²SCAN+rVV10 elastic constants in VASP, 6 runs (98 atoms): 934 to 2,077 s each on 16 vCPUs (AMD EPYC, Intel Xeon).", "HSE06 levels in VASP, 4 runs (98 atoms): 229 to 352 s each on 16 vCPUs (AMD EPYC, Intel Xeon).", "r²SCAN optical spectrum in VASP, 4 runs (98 atoms): 582 to 1,031 s each on 16 vCPUs (AMD EPYC, Intel Xeon)."]}